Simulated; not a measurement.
{"formula": "Na3FePd2O6", "space_group": "P-1", "property": "refractive index and optical absorption", "method": {"name": "r²SCAN+U by independent particles, moved to HSE06's gap, without excitons, local fields, phonons or spin–orbit coupling", "program": "dft", "known_error": "We have no test on magnets, and in our tests on 54 other crystals with direct gaps over 1.2 eV, it missed the refractive index measured below the gap by 3% on average."}, "notes": ["The onsets share the error of HSE06's gap. In our tests on 44 magnetic insulators of 3d metals, HSE06 missed the measured gap, mostly an edge of absorption, by 0.7 eV on average, and was usually too wide.", "The remaining notes are on the crystal's structure and ground state.", "r²SCAN+U can choose the wrong magnetic order, or give one to a crystal that really has none."], "caution": "Some of these results are doubtful; see the notes after them.", "structure": {"cell": {"a": 5.332, "b": 5.334, "c": 5.535, "alpha": 72.2, "beta": 80.48, "gamma": 63.19}, "sites": [["Na", "1a", 0, 0, 0], ["Na", "2i", 0.3412, 0.3274, 0.004], ["Fe", "1g", 0, 0.5, 0.5], ["Pd", "2i", 0.3314, 0.8324, 0.5013], ["O", "2i", 0.0214, 0.7375, 0.7147], ["O", "2i", 0.309, 0.5894, 0.2897], ["O", "2i", 0.3321, 0.1027, 0.7021]], "relaxed_in": "r²SCAN+U (U = 2.5 eV on Fe)", "starting_structure": "a calculated one from the Alexandria database"}, "values": {"refractive_index_at_long_wavelengths": 2.33, "electronic_permittivity": 5.41, "refractive_index_at_589_nm": 2.58, "refractive_index_at_589_nm_by_polarisation": {"nearly perpendicular to the ab plane": 2.25, "at 13° from b": 2.67, "at 38° from a": 2.8}, "birefringence_at_long_wavelengths": 0.343, "birefringence_at_589_nm": 0.544, "abbe_number": null, "onset_of_direct_absorption_at_1_per_μm_eV": 2.26, "onset_above_band_gap_eV": 0.13, "onset_of_direct_absorption_at_10_per_μm_eV": 2.61, "direct_absorption_at_589_nm_per_μm": 0, "efficiency_of_an_ideal_solar_cell_0.5_μm_thick_by_direct_absorption_percent": 15.9}, "ground_state": {"method": "r²SCAN+U", "program": "dft", "energy_above_hull_meV_per_atom": 79, "magnetic_order": "antiferromagnetic"}, "notes_on_the_results": {"notes": ["Every transition is moved up by 1.32 eV, which makes the least direct gap 2.26 eV, as in HSE06. The band gap in HSE06 is 2.13 eV, and without phonons nothing is absorbed between the two.", "The transition across r²SCAN+U's least direct gap is weak: its Kane energy 2|p|²/m is 0.02 eV, as a mean over polarisations. No transition at that point up to 3.0 eV higher has a mean Kane energy of 1 eV.", "Some polarisation reaches 1 per μm at 2.26 eV, and at 2.43 eV all of them do, a spread of 0.17 eV. The first polarisation lies at 40° from a and the last at 7° from c, 88° apart.", "Up to 9 eV, the mean ε₂, smoothed by 0.1 eV, has 5 peaks, of which the lowest in energy and the most prominent are 1.7 at 2.6 eV, 5.4 at 3.6 eV, 4.6 at 4.1 eV and 6.7 at 6.2 eV.", "The mean index rises by 0.1521 from 656 to 486 nm, for an Abbe number of 10.4, which doesn't count, since the crystal absorbs at or near those wavelengths.", "Sunlight (AM1.5G) offers 11.8 mA/cm² above the band gap of 2.13 eV, of which a film 500 nm thick on a mirror, with no reflection at its front, absorbs 9.4 by direct transitions. With only the radiative loss of a perfect absorber with that gap, a film's efficiency would be 15.9%. That is as uncertain as the absorption near the edge.", "The shift exceeds the gap that it corrects, so the strength of the absorption near the edge is uncertain. Where that absorption is strong, the index is uncertain too, even at long wavelengths. In a magnet one shift for all transitions is crude, and those within an ion's own shell, which colour many such crystals, are missing.", "HSE06 can hold up moments and open a false gap in a compound of a 4d or 5d metal that is really a metal, as many ruthenates and molybdates are.", "The remaining notes are on the crystal's structure and ground state.", "The crystal's relaxation began in space group C2/m with 12 atoms in the primitive cell, and didn't keep that symmetry.", "A non-collinear magnetic order, of which none was calculated, is likely to be lower.", "The crystal has moments on Pd, which has no U, and in our tests on such compounds the gap in r²SCAN+U was typically a third of HSE06's."]}, "run_times": {"this_property": ["HSE06 single point with band energies (24 atoms, 32 k-points, bands at 6 k-points, spin-polarised): 53 s on 16 vCPUs (Intel Xeon).", "r²SCAN+U single point with independent-particle optics (24 atoms, 360 k-points, 208 bands, k·p interpolation between the k-points, spin-polarised): 5.8 min on 16 vCPUs (Intel Xeon).", "r²SCAN+U single point with independent-particle optics (24 atoms, 360 k-points, 1 k-point for the optics, 60 empty bands, spin-polarised): 1.9 min on 16 vCPUs (Intel Xeon).", "Together these used 2.3 vCPU-hours."]}}